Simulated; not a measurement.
{"material": "Au₅Sn on 4H-SiC(0001)", "family": "contacts to silicon carbide", "design": {"semiconductor": "4H-SiC", "face": "(0001)", "contact": "Au5Sn"}, "name": "Au₅Sn on 4H-SiC(0001)", "semiconductor": "4H-SiC", "semiconductor_face": "(0001)", "contact": "Au5Sn", "contact_structure": "relaxed from COD 1510571", "contact_space_group": "R32", "spin": "none, so any magnetic order is left out", "terminating_element": null, "segregated_element": null, "method": "Periodic cells of alternating semiconductor and contact, each with two interfaces and its own orientation of the contact, which takes the strain. The learned potential PET-MAD chose each cell's endings and arrangement. Our DFT code then relaxed all but the semiconductor's middle in r²SCAN (PAW, 480 eV). A barrier joins r²SCAN's Fermi level to the bulk's HSE06 band edges through the electrostatic potential in that middle, with spin–orbit coupling in the valence edge. It is the named face's, and the interface energy is the mean of that face's and the opposite one's. The interface energy is against the bulk semiconductor and the strained contact, whose strain energy is the learned potential's, at the chemical potentials given, which are in the middle of any range that is left free, and against the pure element for any added atoms. That with no reservoir has each cell at the potentials that favour it least, of those that the two crystals allow. A relaxation has settled once its forces are under 0.12 eV/Å and the next step promises under 0.03 eV, or once they are under 0.35 eV/Å and two steps have gained under 0.03 eV.", "check_against_measurements": {"summary": "This method failed its comparison with measurements on such contacts. Against 8 published barriers of cleanly laid or reacted contacts on bare 6H-SiC, it was 0.39 eV off (root mean square), and 0.18 eV too high on average. Seven more, on oxygen-covered 3C-SiC, were 0.71 eV too low. Over all 15, the difference between two contacts was 0.51 eV off, which is worse than the 0.41 eV of predicting none, and had the right sign in only 12 of 23 pairs that differ by 0.2 eV or more. Most compounds, and interface energies, are unchecked. The calculated gaps are 0.11 to 0.14 eV under the measured ones in Hara's thesis (Kyoto University). So these values are this method's, and aren't known to be a real contact's.", "properties": {}}, "notes": ["with one cell, the barrier is that of the arrangement found, and another search could give a different one", "on this polar face the barrier is rough, as the potential's slope in the semiconductor's middle is followed in a straight line to the face", "every interface is clean and at 0 K; the search lets the outer 3 to 4 Å of each crystal mix, which for a reactive metal can take up most or all of the contact, as that may be only 11 Å thick", "the search is short and can miss the lowest arrangement, and the barriers have no image lowering or band bending", "the k-mesh is shifted to leave out the zone's centre, so states at a band's very edge aren't sampled; a negative barrier means that the Fermi level lies in the band, and its size is rough", "VASP supplied the band edges' small steps from the k-mesh to the true extrema, and the spin–orbit shift", "the search could add or remove outer atoms, so the element that meets the contact needn't be the one that usually ends this face"], "electron_barrier_eV": 1.57, "hole_barrier_eV": 1.56, "hse06_band_gap_eV": 3.14, "interface_energy_J_per_m2": 1.22, "interface_energy_with_no_reservoir_J_per_m2": 1.57, "values_are": "means over the cells", "cells_without_a_result": 0, "barrier_standard_error_eV": 0.27, "barrier_standard_error_is": "from the 0.27 eV by which such a contact's cells usually scatter", "chemical_potentials_against_the_elements_eV": {"Si": -0.36, "C": -0.36, "Au": -0.02, "Sn": -0.09}, "cells": [{"contact_face": "(0001)", "contact_strains_percent": [3.9, 3.9], "area_angstrom2": 24.6, "formula": "C24Au14Si27Sn3", "electron_barrier_eV": 1.57, "hole_barrier_eV": 1.56, "interface_energy_J_per_m2": 1.22, "rough_electron_barrier_at_the_opposite_face_eV": 1.06, "k_mesh": [6, 6, 1], "largest_force_eV_per_angstrom": 0.074, "relaxation_settled": true, "thickest_mixed_layer_angstrom": 0.0, "contact_atoms": 17, "contact_atoms_over_3.6_angstrom_from_the_semiconductors": 12, "structure_from_the_learned_potential": {"lattice_angstrom": [[0.0, 5.327, 0.0], [-4.614, -2.664, 0.0], [-1.435, -2.609, 35.611]], "species": ["Sn", "Au", "Au", "Au", "Au", "Si", "Si", "Si", "C", "C", "C", "Si", "Si", "Si", "C", "C", "C", "Si", "Si", "Si", "C", "C", "C", "Si", "Si", "Si", "C", "C", "C", "Si", "Si", "Si", "C", "C", "C", "Si", "Si", "Si", "C", "C", "C", "Si", "Si", "Si", "C", "C", "C", "Si", "Si", "Si", "C", "C", "C", "Si", "Si", "Si", "Au", "Au", "Sn", "Au", "Au", "Au", "Au", "Sn", "Au", "Au", "Au", "Au"], "cartesian_positions_angstrom": [[-1.668, 0.801, -13.463], [-0.021, 3.507, -13.463], [-3.115, -1.793, -13.466], [-1.543, 2.664, -11.212], [-4.612, 2.648, -11.211], [-4.312, -0.721, -9.746], [-3.067, 1.423, -9.735], [-1.838, -0.713, -9.736], [-4.612, -0.89, -7.881], [-1.541, 4.438, -7.876], [-3.077, 1.772, -7.876], [-0.005, 3.551, -7.245], [-1.534, 0.889, -7.243], [-3.077, 3.544, -7.244], [-1.535, 0.889, -5.353], [-3.076, -1.779, -5.354], [-4.615, 0.888, -5.355], [-4.613, -0.888, -4.72], [-1.538, 4.439, -4.72], [-3.076, 1.774, -4.72], [-4.614, -0.888, -2.836], [-1.538, 4.44, -2.836], [-3.076, 1.776, -2.836], [-3.076, 0.0, -2.205], [0.0, 0.0, -2.205], [-1.538, 2.664, -2.205], [-3.076, 0.0, -0.312], [0.0, 0.0, -0.312], [-1.538, 2.664, -0.312], [-4.614, -0.888, 0.312], [-1.538, 4.44, 0.312], [-3.076, 1.776, 0.312], [-4.614, -0.888, 2.199], [-1.538, 4.44, 2.199], [-3.076, 1.776, 2.199], [-1.538, 0.888, 2.83], [-3.076, -1.776, 2.83], [-4.614, 0.888, 2.83], [-1.538, 0.888, 4.728], [-3.076, -1.774, 4.728], [-4.612, 0.889, 4.728], [-4.614, -0.887, 5.35], [-1.537, 4.44, 5.348], [-3.075, 1.777, 5.348], [-1.536, 4.442, 7.24], [-3.075, 1.777, 7.241], [-4.613, -0.885, 7.246], [-1.541, 2.668, 7.868], [-3.07, 0.003, 7.869], [-4.613, 2.662, 7.868], [-1.543, 2.671, 9.771], [-3.07, 0.004, 9.772], [-4.614, 2.661, 9.771], [-4.614, -0.884, 10.34], [-3.075, 1.778, 10.436], [-1.536, 4.444, 10.445], [-3.073, 1.775, 12.828], [-1.535, 4.44, 12.848], [-4.61, -0.89, 12.974], [-3.062, 0.036, 15.204], [-1.554, 2.636, 15.208], [-4.556, 2.641, 15.202], [-4.597, -0.896, 17.557], [-1.526, 4.432, 17.509], [-3.06, 1.768, 17.557], [-4.604, -2.677, 19.829], [-1.51, 2.68, 19.85], [-3.029, -0.013, 19.85]]}, "structure_relaxed_in_r2scan": {"lattice_angstrom": [[0.0, 5.327, 0.0], [-4.614, -2.664, 0.0], [-1.357, -2.678, 35.592]], "species": ["Sn", "Au", "Au", "Au", "Au", "Si", "Si", "Si", "C", "C", "C", "Si", "Si", "Si", "C", "C", "C", "Si", "Si", "Si", "C", "C", "C", "Si", "Si", "Si", "C", "C", "C", "Si", "Si", "Si", "C", "C", "C", "Si", "Si", "Si", "C", "C", "C", "Si", "Si", "Si", "C", "C", "C", "Si", "Si", "Si", "C", "C", "C", "Si", "Si", "Si", "Au", "Au", "Sn", "Au", "Au", "Au", "Au", "Sn", "Au", "Au", "Au", "Au"], "cartesian_positions_angstrom": [[-1.699, 0.842, -13.538], [-0.084, 3.572, -13.414], [-3.214, -1.687, -13.469], [-1.625, 2.584, -11.241], [-4.655, 2.738, -11.22], [-4.328, -0.659, -9.736], [-3.18, 1.452, -9.732], [-1.772, -0.81, -9.745], [-4.6, -0.888, -7.874], [-1.528, 4.431, -7.872], [-3.072, 1.767, -7.872], [0.003, 3.547, -7.232], [-1.524, 0.886, -7.254], [-3.069, 3.541, -7.245], [-1.53, 0.885, -5.356], [-3.07, -1.782, -5.35], [-4.608, 0.884, -5.343], [-4.608, -0.892, -4.722], [-1.532, 4.436, -4.723], [-3.069, 1.772, -4.722], [-4.614, -0.888, -2.836], [-1.538, 4.44, -2.836], [-3.076, 1.776, -2.836], [-3.076, 0.0, -2.205], [0.0, 0.0, -2.205], [-1.538, 2.664, -2.205], [-3.076, 0.0, -0.312], [0.0, 0.0, -0.312], [-1.538, 2.664, -0.312], [-4.614, -0.888, 0.312], [-1.538, 4.44, 0.312], [-3.076, 1.776, 0.312], [-4.614, -0.888, 2.199], [-1.538, 4.44, 2.199], [-3.076, 1.776, 2.199], [-1.538, 0.888, 2.83], [-3.076, -1.776, 2.83], [-4.614, 0.888, 2.83], [-1.538, 0.889, 4.723], [-3.075, -1.775, 4.723], [-4.613, 0.889, 4.723], [-4.613, -0.887, 5.35], [-1.537, 4.441, 5.35], [-3.076, 1.777, 5.35], [-1.536, 4.442, 7.237], [-3.075, 1.777, 7.238], [-4.613, -0.886, 7.237], [-1.538, 2.668, 7.87], [-3.072, 0.002, 7.871], [-4.612, 2.663, 7.873], [-1.536, 2.669, 9.767], [-3.067, 0.003, 9.768], [-4.609, 2.66, 9.774], [-4.608, -0.887, 10.334], [-3.068, 1.776, 10.428], [-1.534, 4.441, 10.438], [-3.059, 1.775, 12.817], [-1.552, 4.42, 12.835], [-4.623, -0.829, 12.972], [-3.054, 0.019, 15.199], [-1.602, 2.631, 15.2], [-4.562, 2.64, 15.157], [-4.609, -0.898, 17.535], [-1.52, 4.417, 17.457], [-3.098, 1.751, 17.533], [-4.653, -2.686, 19.814], [-1.506, 2.65, 19.804], [-3.023, -0.004, 19.823]]}}], "notes_on_the_results": {"notes": ["the search could add or remove atoms at the chemical potentials given, as if from a reservoir, and the interface energy includes what that gained; had the two crystals been their only source, with pure elements left over, the same cells would give 1.57 J/m², or less if those elements reacted in turn"]}, "run_times": ["structure search with the learned potential PET-MAD (68 atoms): 306 s on 16 vCPUs (AMD EPYC).", "r²SCAN relaxation in our DFT code (68 atoms): 107 s on 16 vCPUs (AMD EPYC).", "r²SCAN single point in our DFT code (68 atoms): 124 s on 16 vCPUs (AMD EPYC)."]}